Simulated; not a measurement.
{"formula": "Ra2PuSnO6", "space_group": "Fm-3m", "property": "relaxed structure and formation energy", "method": {"name": "r²SCAN+U (U = 1 eV on Pu)", "program": "dft", "known_error": "On 18 oxides and halides of Np and Pu in our tests, each left out of the fit of its elements' energies, it missed measured formation enthalpies by 0.04 eV per atom on average, but, partly against estimated enthalpies, it put some halides 0.05 to 0.27 too low."}, "notes": ["DFT took every step of the relaxation. No distortion of lower symmetry was looked for, except any that an order of spins or orbitals brings, so the crystal may be unstable against one.", "The values with spin–orbit coupling rest on a further run, with no atom moved and the spins started along c. All the others leave it out.", "The hull is built from a list of measured and predicted phases of these elements, in the same method. Most of those were relaxed by a learned potential and then loosely by DFT, which in a few left the potential's cell as it was.", "The energies of the metals with a U, and of O₂, F₂ and Cl₂, each have a shift that is fitted to measured formation enthalpies.", "The density takes Pu's mass number as 244.", "The formation energy is relative to bcc Ra, Pu's fitted energy, grey Sn and O₂'s fitted energy.", "Our list of phases has no other structure of this formula, so none was compared.", "Nearly all the compounds of Ra from which the hull is built are copies of like elements' compounds, so a missing competing phase is likelier than usual.", "The moments on plutonium are the spins alone, without the orbital moment, which opposes the spin and is usually as large or larger. The real moments on plutonium, and their order, may be quite different, or they may vanish.", "Radium and plutonium have no stable isotopes, so this crystal is radioactive.", "The formation energy isn't corrected for spin–orbit coupling.", "In our tests on NpO₂ and PuO₂, the gap in r²SCAN+U was 0.9 to 1.4 eV too narrow (against the measured gaps in McCleskey et al., J. Appl. Phys. 113, 013515, 2013).", "With spin–orbit coupling a gap in r²SCAN+U is usually too narrow, so it needn't be nearer the real one than the gap without.", "r²SCAN+U can choose the wrong magnetic order, or give one to a crystal that really has none."], "caution": "Some of these results are doubtful; see the notes after them.", "values": {"formation_energy_eV_per_atom": -2.917, "energy_above_hull_meV_per_atom": 0, "band_gap_eV": 1.63, "gap_is_direct": false, "least_direct_gap_eV": 1.84, "density_g_per_cm3": 9.43, "volume_Å3_per_atom": 16.05, "magnetic_order": "ferromagnetic", "kind_of_order_is_decided_in_this_method": true, "net_moment_μB_per_formula_unit": 4.0, "band_gap_with_spin_orbit_eV": 1.44, "dimensions_of_bonding": 3, "is_polar": false, "nearest_neighbours_Å": {"Sn–O": 2.08, "Pu–O": 2.23, "Ra–O": 3.05}, "neighbours": {"Ra": "12 O at 3.05 Å [RaO₁₂ cuboctahedron]", "Pu": "6 O at 2.23 Å [PuO₆ octahedron]", "Sn": "6 O at 2.08 Å [SnO₆ octahedron]", "O": "1 Sn at 2.08 Å, 1 Pu at 2.23 Å and 4 Ra at 3.05 Å"}, "shortest_distances_of_other_pairs_Å": {"Ra–Pu": 3.74, "Ra–Sn": 3.74}, "lowest_mixture_of_other_formulas": [{"formula": "Ra3Sn2O7", "space_group": "I4/mmm", "share_of_atoms": 0.6, "formation_energy_eV_per_atom": -2.527, "structure_is_by_analogy": true}, {"formula": "RaPuO3", "space_group": "Imma", "share_of_atoms": 0.25, "formation_energy_eV_per_atom": -3.321, "structure_is_by_analogy": true}, {"formula": "PuO2", "space_group": "Fm-3m", "share_of_atoms": 0.15, "formation_energy_eV_per_atom": -3.613, "structure_is_from": "the Materials Project"}], "energy_above_that_mixture_meV_per_atom": -29}, "structure": {"cell": {"a": 8.626}, "sites": [["Ra", "8c", 0.25, 0.25, 0.25], ["Pu", "4a", 0, 0, 0], ["Sn", "4b", 0.5, 0.5, 0.5], ["O", "24e", 0.2583, 0, 0]], "relaxed_in": "r²SCAN+U (U = 1 eV on Pu)", "before_relaxation": {"source": "a guess, made by putting other elements into another crystal's structure, with its cell estimated from like compounds, by learned potentials and a fit to DFT's volumes", "space_group": "Fm-3m", "cell": {"a": 8.635}, "sites": [["Ra", "8c", 0.25, 0.25, 0.25], ["Pu", "4a", 0, 0, 0], ["Sn", "4b", 0.5, 0.5, 0.5], ["O", "24e", 0.2575, 0, 0]]}}, "notes_on_the_results": {"notes": ["Through its 12 O, Ra shares faces with 6 Ra, 4 Pu and 4 Sn, and corners with 12 Ra. Through its 6 O, Pu shares faces with 8 Ra, and corners with 6 Sn. Through its 6 O, Sn shares faces with 8 Ra, and corners with 6 Pu.", "The relaxed crystal is itself among the listed phases, one built by analogy with a form of Ba₂CeSnO₆.", "An order of the f orbitals strains the crystal by up to 0.3% and shifts atoms by up to 0.01 Å, which is averaged out in the structure that is given.", "Occupations of the f shells' natural orbitals, out of 1 for each spin, with U = 1 eV on Pu: Pu, majority 0.99 × 4, 0.16 × 2, 0.12 and minority 0.12 × 2, 0.11, 0.05 × 3, 0.00. These 5f orbitals are found without spin–orbit coupling, which would mix them, so the real states are combinations of them.", "The electrons with a U may settle in several states, and this is the lowest that a search found in this cell. The orbitals with a U have less symmetry than the starting structure, and the atoms were free to follow.", "Both edges of the gap belong to the majority spin. The least direct gap within one spin lies at L."]}, "run_times": {"relaxation_and_ground_state": ["r²SCAN+U single point, 10 runs (spin-polarised): from 11 s (10 atoms, 3×3×3 k-mesh, light settings) to 2.5 min (10 atoms, 4×4×4 k-mesh) on 4 vCPUs (Intel Xeon), summing to 8.9 min.", "r²SCAN+U single point (40 atoms, 16 k-points, spin-polarised, light settings): 32 s on 16 vCPUs (Intel Xeon).", "r²SCAN+U search for the lowest filling of the orbitals, 3 runs (10 atoms, 16 k-points, spin-polarised, light settings): 18 s to 2.0 min each on 4 vCPUs (Intel Xeon), summing to 3.9 min.", "r²SCAN+U relaxation, 3 runs (10 atoms, 4×4×4 k-mesh, spin-polarised): from 97 s (5 steps) to 7.7 min (10 steps) on 4 vCPUs (Intel Xeon), summing to 12 min.", "r²SCAN+U relaxation, 3 runs (spin-polarised, 2 steps): from 34 s (10 atoms, 6×6×6 k-mesh) to 3.1 min (20 atoms, 256 k-points) on 16 vCPUs (Intel Xeon), summing to 4.5 min.", "r²SCAN+U relaxation (40 atoms, 128 k-points, spin-polarised, 2 steps): 6.8 min on 32 vCPUs (Intel Xeon).", "r²SCAN+U single point with band energies, 3 runs (10 atoms, 8×8×8 k-mesh, spin-polarised): from 25 s (bands at 26 k-points) to 47 s (bands at 60 k-points) on 16 vCPUs (Intel Xeon), summing to 98 s.", "r²SCAN+U single point with band energies (10 atoms, 50 k-points, bands at 13 k-points, spin-polarised): 27 s on 4 vCPUs (Intel Xeon).", "r²SCAN+U+SOC single point with band energies (10 atoms, 50 k-points, bands at 13 k-points): 7.8 min on 4 vCPUs (Intel Xeon).", "r²SCAN+U+SOC single point with band energies (10 atoms, 50 k-points, with a search for the band edges over many further k-points): 4.3 min on 16 vCPUs (Intel Xeon).", "Together these used 8.7 vCPU-hours."]}}